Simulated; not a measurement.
{"series": "Capture at the levels of Ga_Al–Li_Al in wurtzite AlN", "what_changes": "the charge", "about": "These values are gathered from the members' own records, and the series may have further members that aren't given here. A pair of members is compared in the methods that have both. The methods disagree on it if two put it in opposite orders, each by more than any stated margin, and it's otherwise too close to tell if one is within that margin. Signs are counted likewise. A percentage is null where the mean size is within the margin. Agreement between methods doesn't show that they're right.", "quantities": [{"quantity": "the level above the valence band, in eV", "methods_and_checks": ["DFT, in supercells of 120 to 224 sites, with the screened hybrid HSE06, r²SCAN with 1/ε∞ of exact exchange (DD-r²SCAN), the middle-range hybrid HISS and plain r²SCAN. Each has its own band edges and its own curves, along the line between the two charges' minima. A small v is a vacancy. HSE06's levels passed their lab check, missing 55 measured ones, mostly in Si, Ge and GaN, by 0.13 eV on average (10% of the gap), while HISS's and r²SCAN's failed it. HSE06's differences within a host missed by 0.14 eV, nearly their own mean size, its only three in oxides were about 0.4 eV too shallow, and no gate oxide or silicon nitride was checked."], "members": [{"member": "(+1/0)", "note": "Its own record has further notes.", "HSE06": 0.52, "DD-r²SCAN": 1.03, "HISS": 0.94, "r²SCAN": 0.05}, {"member": "(0/-1)", "note": "Its own record has further notes.", "HSE06": 1.11, "DD-r²SCAN": 1.64, "HISS": 1.58, "r²SCAN": 0.67}, {"member": "(-1/-2)", "note": "Its own record has further notes.", "HSE06": 1.84, "DD-r²SCAN": 2.39, "HISS": 2.31, "r²SCAN": 1.39}], "agreement": {"margin": 0.03, "all methods": {"on_each_member's_sign": {"agree": 3, "disagree": 0}, "on_each_pair's_order": {"agree": 3, "disagree": 0}}, "DD-r²SCAN against HSE06": {"on_each_member's_sign": {"agree": 3, "disagree": 0}, "on_each_pair's_order": {"agree": 3, "disagree": 0}, "mean_difference": 0.53, "mean_absolute_difference_as_percent_of_the_mean_size": 45.8, "mean_absolute_difference_in_changes_between_members_as_percent_of_their_mean_size": 3.0}, "HISS against HSE06": {"on_each_member's_sign": {"agree": 3, "disagree": 0}, "on_each_pair's_order": {"agree": 3, "disagree": 0}, "mean_difference": 0.453, "mean_absolute_difference_as_percent_of_the_mean_size": 39.2, "mean_absolute_difference_in_changes_between_members_as_percent_of_their_mean_size": 3.8}, "r²SCAN against HSE06": {"on_each_member's_sign": {"agree": 3, "disagree": 0}, "on_each_pair's_order": {"agree": 3, "disagree": 0}, "mean_difference": -0.453, "mean_absolute_difference_as_percent_of_the_mean_size": 39.2, "mean_absolute_difference_in_changes_between_members_as_percent_of_their_mean_size": 2.3}}}, {"quantity": "the mean of the two charges' relaxation energies, in eV", "methods_and_checks": ["DFT, in supercells of 120 to 224 sites, with the screened hybrid HSE06, r²SCAN with 1/ε∞ of exact exchange (DD-r²SCAN), the middle-range hybrid HISS and plain r²SCAN. Each has its own band edges and its own curves, along the line between the two charges' minima. A small v is a vacancy. These missed their lab check: 20 in HSE06, mostly in GaN, were too large by 0.17 eV on average (53% of their mean), as an offset and not a factor, though changes within a host were good to 28%."], "members": [{"member": "(+1/0)", "note": "Its own record has further notes. r²SCAN's rests on an extended curve.", "HSE06": 0.68, "DD-r²SCAN": 0.84, "HISS": 0.96, "r²SCAN": 0.49}, {"member": "(0/-1)", "note": "Its own record has further notes.", "HSE06": 0.72, "DD-r²SCAN": 0.87, "HISS": 0.97, "r²SCAN": 0.5}, {"member": "(-1/-2)", "note": "Its own record has further notes.", "HSE06": 0.79, "DD-r²SCAN": 0.88, "HISS": 0.95, "r²SCAN": 0.6}], "agreement": {"margin": 0.03, "all methods": {"on_each_member's_sign": {"agree": 3, "disagree": 0}, "on_each_pair's_order": {"agree": 0, "disagree": 0, "too_close_to_tell": 3}}, "DD-r²SCAN against HSE06": {"on_each_member's_sign": {"agree": 3, "disagree": 0}, "on_each_pair's_order": {"disagree": 0}, "mean_difference": 0.133, "mean_absolute_difference_as_percent_of_the_mean_size": 18.3, "mean_absolute_difference_in_changes_between_members_as_percent_of_their_mean_size": 63.6}, "HISS against HSE06": {"on_each_member's_sign": {"agree": 3, "disagree": 0}, "on_each_pair's_order": {"agree": 0, "disagree": 0, "too_close_to_tell": 3}, "mean_difference": 0.23, "mean_absolute_difference_as_percent_of_the_mean_size": 31.5, "mean_absolute_difference_in_changes_between_members_as_percent_of_their_mean_size": 109.1}, "r²SCAN against HSE06": {"on_each_member's_sign": {"agree": 3, "disagree": 0}, "on_each_pair's_order": {"disagree": 0}, "mean_difference": -0.2, "mean_absolute_difference_as_percent_of_the_mean_size": 27.4, "mean_absolute_difference_in_changes_between_members_as_percent_of_their_mean_size": 27.3}}}, {"quantity": "the classical barrier to capturing a hole, in eV, where the level is in the gap and the curves give one under 2.5", "methods_and_checks": ["DFT, in supercells of 120 to 224 sites, with the screened hybrid HSE06, r²SCAN with 1/ε∞ of exact exchange (DD-r²SCAN), the middle-range hybrid HISS and plain r²SCAN. Each has its own band edges and its own curves, along the line between the two charges' minima. A small v is a vacancy. These missed their lab check: half of 16 in HSE06 were 0.12 to 2.3 eV where the measured activation energy is under 0.09, so a high one doesn't show that the real capture is slow."], "members": [{"member": "(+1/0)", "note": "Its own record has further notes. In DD-r²SCAN the carrier moves to other atoms on the way to the valence band, and the curves follow it.", "HSE06": 0.01, "DD-r²SCAN": 0.05, "HISS": 0.0}, {"member": "(0/-1)", "note": "Its own record has further notes. HSE06's, DD-r²SCAN's, HISS's and r²SCAN's rest on an extended curve.", "HSE06": 0.07, "r²SCAN": 0.02}, {"member": "(-1/-2)", "note": "Its own record has further notes. HSE06's, DD-r²SCAN's and HISS's rest on an extended curve."}]}]}